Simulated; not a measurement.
{"formula": "Cs2C2O4", "space_group": "P2_1/c", "property": "point defect", "of": {"defect": "F on O's site", "site": ["O", "4e", 0.5002, 0.152, 0.7657]}, "method": {"name": "HSE06 supercell at one k-point, with the atoms held where r²SCAN left them after a search in PBEsol, and corrected for its size", "program": "VASP 6.6.1, with our DFT code for the band gap and the permittivities, and pydefect 0.10.1 for the correction"}, "notes": ["The study in r²SCAN has these doubts. A charge more negative than −1 would be unusual for this defect, and isn't counted. Its last electrons may be trapped on the host's atoms beside it. Whether a charge more negative than −1 is stable isn't known, since that turns on an energy that this method can't give. The hybrid ran only on its structures, so a level beside a charge of −2 isn't settled here either.", "Only the nearest neighbours are listed, so longer bonds may be left out.", "The remaining notes are on the crystal's structure and ground state.", "The gap in r²SCAN is typically 20 to 30% too narrow, by our tests."], "caution": "Some of these results are doubtful; see the notes after them.", "values": {"host_band_gap_eV": 5.91, "stable_charges": [1, 0, -1], "further_charges_may_be_stable": true, "transition_levels": [{"charges": "+1/0", "above_valence_band_eV": 2.76, "below_conduction_band_eV": 3.16}, {"charges": "0/-1", "above_valence_band_eV": 3.8, "below_conduction_band_eV": 2.12}]}, "structure": {"cell": {"a": 6.587, "b": 10.968, "c": 8.641, "beta": 97.28}, "sites": [["Cs", "4e", 0.2144, 0.2018, 0.0177], ["Cs", "4e", 0.2693, 0.5894, 0.1663], ["C", "4e", 0.1894, 0.5563, 0.7754], ["C", "4e", 0.3343, 0.6085, 0.6671], ["O", "4e", 0.046, 0.625, 0.8052], ["O", "4e", 0.2262, 0.0494, 0.3297], ["O", "4e", 0.2768, 0.6072, 0.5227], ["O", "4e", 0.5002, 0.152, 0.7657]], "relaxed_in": "r²SCAN", "starting_structure": "a measured one from the Crystallography Open Database"}, "ground_state": {"method": "r²SCAN", "program": "our DFT code", "energy_above_hull_meV_per_atom": 19, "magnetic_order": "none"}, "notes_on_the_results": {"notes": ["Charges from +1 to −3 were calculated, in a supercell of 64 atoms whose images lie 10.2 Å apart. There, at one mean-value k-point, away from Γ, VASP relaxed 20 defect structures with PBEsol, and then, with r²SCAN, the best at each charge that the defect held. A relaxation stops, often at its first step in the second functional, once it is predicted to gain under 4 meV more in the first or 8 meV in the second, and that gain is counted. One that runs out of steps may have up to 50 meV left. The size correction (after Kumagai and Oba) uses a static permittivity of 5.9 to 7.0 by axis. Of three sites it is on the one that is lowest at a charge of +1, by 0.07 and 0.08 eV in PBEsol. Its other charges were started only there, and on another site its levels may differ. Of the four sites that O has, only three were calculated.", "VASP then ran HSE06 on five of the defect's structures and on the perfect cell, with the atoms held. Those are the states that were stable in r²SCAN or might become so, and the hybrid hasn't tested any other charge. The valence-band top is the perfect cell's highest level, moved by r²SCAN's step from its k-point to the true top, and the gap of 5.9 eV is HSE06's by our DFT code.", "As the Fermi level rises through the gap, the defect's charge seems to go from +1 to 0, then −1, then −2. (+1/0) lies 2.76 eV above the valence-band top and 3.16 eV below the conduction-band bottom. (0/−1) lies 3.80 eV above the valence-band top and 2.12 eV below the conduction-band bottom. (−1/−2) isn't settled, and came out 5.14 eV above the valence-band top and 0.77 eV below the conduction-band bottom.", "Counting from the valence-band top, the study from r²SCAN's energies, in the same gap, has (+1/0) at 2.63 eV; (0/−1) at 3.70 eV; (−1/−2) at 5.04 eV. Not all of that study's levels are settled.", "At a charge of +1, it has 1 C at 1.40 Å, where O had 1 C at 1.26 Å. At a charge of 0, with one unpaired electron and 64% of the atoms' spin on one C and one O, it has 1 C at 1.46 Å, where O had 1 C at 1.26 Å, and lies 1.9 Å off the site, and one O atom has moved 0.7 Å off its site. At a charge of −1, it has 4 Cs at 2.69 to 3.00 Å, 2 C at 2.78 to 3.26 Å and 3 O at 2.98 to 3.21 Å, where O had 2 C at 1.26 to 2.36 Å and 3 O at 2.25 to 3.14 Å, and lies 0.9 Å off the site, and one C atom has moved 1.3 Å away from the defect's site. At a charge of −2, with one unpaired electron and 73% of the atoms' spin on two C and one O, it has 5 Cs at 2.68 to 3.21 Å, 2 C at 2.95 to 3.06 Å and 1 O at 3.10 Å, where O had 2 C at 1.26 to 2.36 Å, 1 O at 2.25 Å and 1 Cs at 3.10 Å, and lies 0.8 Å off the site, and one O atom has moved 1.2 Å off its site.", "At a charge of −3, HSE06 leaves a force of 0.9 eV/Å, net of any in the perfect cell, on an atom of a localised state that misses being stable by 0.42 eV, so that state might gain up to some tenths of an eV by relaxing.", "At a charge of −3 at least one starting structure didn't settle, or rearranged the whole cell, and is left out.", "HSE06 often makes so wide a gap too narrow, by a few tenths of an eV or, in the widest, by over 2 eV, so levels may lie further from one edge or both than is given, and one just inside the true gap may be missed.", "The remaining notes are on the crystal's structure and ground state.", "Only estimates put some other structures of this formula higher, so one may still be lower. They rest partly on a stored DFT result in our DFT code's r²SCAN+rVV10, shifted by a fit to the scale of our DFT code's r²SCAN, and partly on a structure that a learned potential relaxed, and DFT didn't."], "on_the_method": {"known_error": "Twenty donors' levels were 0.13 eV from measured ones on average, but the eight deeper than 0.1 eV were 0.3 off and the worst 1.2."}}, "run_times": {"this_property": ["Our DFT code, r²SCAN single point (32 atoms, 20 k-points): 27 s on 4 vCPUs (AMD EPYC).", "Our DFT code, HSE06 single point with band energies (32 atoms, 12 k-points, bands at 2 k-points): 3.5 min on 16 vCPUs (AMD EPYC).", "Our DFT code, r²SCAN single point with band energies (32 atoms, 45 k-points, bands at 4 k-points): 11 s on 16 vCPUs (AMD EPYC).", "Our DFT code, r²SCAN DFPT Γ-point phonons, permittivity and Born charges with their ground state (32 atoms, 20 k-points, further k-points of its own for the field's response): 81 s on 16 vCPUs (AMD EPYC).", "pydefect, finite-size charge corrections, 25 runs: 2 to 4 s each on 4 vCPUs, summing to 62 s.", "Its runs, timed or not, include those on the perfect crystal, and the semilocal search for the defect's structures."]}}